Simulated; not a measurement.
{"formula": "HgIn4Te3", "space_group": "P2/c", "property": "lattice thermal conductivity", "of": {"temperature_K": 300}, "method": {"name": "the phonons' Boltzmann equation with three-phonon, four-phonon and isotope scattering but none by electrons, and wave-like tunnelling between branches, on forces from r²SCAN+rVV10", "program": "The DFT code, phono3py 4.13 and FourPhonon 1.3, with our own scripts for the force constants", "known_error": "In our tests near 300 K, some in PBEsol, crystals that were too anharmonic for this method or had imaginary modes came out at 0.3 to 4 times the measured value."}, "notes": ["The crystal is taken as perfectly ordered, and any mixing of its elements on one kind of site, as in a solid solution, would usually lower the conductivity, and greatly if their masses differ widely.", "An element's sites are numbered in the order in which the structure lists them.", "The supercells' electrons are smeared by 0.2 eV, which weakens any anomaly that comes from the Fermi surface.", "Wavevectors q are in the reciprocal axes of the conventional cell.", "The values leave out spin–orbit coupling."], "caution": "Some of these results are doubtful; see the notes after them.", "values": {"conductivity_W_per_m_K": null}, "structure": {"cell": {"a": 7.596, "b": 8.728, "c": 7.469, "beta": 109.14}, "sites": [["Hg", "2e", 0, 0.1294, 0.25], ["In", "4g", 0.2427, 0.1171, 0.9996], ["In", "4g", 0.2439, 0.3726, 0.4943], ["Te", "2e", 0, 0.6278, 0.25], ["Te", "2f", 0.5, 0.374, 0.25], ["Te", "2f", 0.5, 0.8676, 0.25]], "relaxed_in": "r²SCAN+rVV10", "starting_structure": "a calculated one from the Alexandria database"}, "ground_state": {"method": "r²SCAN+rVV10", "program": "dft", "energy_above_hull_meV_per_atom": 42, "magnetic_order": "none"}, "notes_on_the_results": {"notes": ["The conductivity isn't settled, since in displacements as large as thermal motion's at 300 K the cubic forces are 31.4% of the harmonic ones, and we trust force constants of the lattice at rest only up to 30%. Its phonons' widths are on average 7.5% of their frequencies. The fitted force constants give no imaginary phonon.", "The solution itself came to 1.02 W/(m K), as a mean over directions. That and the figures below may be far off, and count as no values. In our tests, crystals that were too anharmonic mostly came out at 0.4 to 0.9 times their measured conductivities, but CuI at 4 times. The force constants were fitted to the forces in 86 randomly displaced supercells, without the long-range forces of Born charges, which need a gap.", "By direction, the solution came to 1.05 W/(m K) along a, 0.96 along b and 1.05 along c.", "In r²SCAN+rVV10 the crystal has no gap, or one of under 0.1 eV. Heat that electrons carry, which is most of a good metal's, is left out, and so is their scattering of phonons. In our test, InAs, InSb and black phosphorus, whose calculated gaps are under 0.1 eV, came within 13% of their measured conductivities. Cu, TiC and θ-TaN came within 15% of the lattice's part in published calculations that have that scattering, but W was 4 times as high. Al was about 2 to 3.5 times as high as published even without it. TiN, HfN, TaC and NbC, which were checked for their high values, were 4 to 9 times as high as published lattice parts.", "The heat capacity is 1.40 MJ/(m³ K). In displacements as large as classical thermal motion's, the cubic forces are 31% of the harmonic ones. The strongest bonds set that figure, which says little of a loosely held atom. Over all the modes, most of which carry little heat, the phonons' widths are on average 7.5% of their frequencies. Four-phonon collisions make 13% of the scattering of those that carry the heat.", "Half of the heat is carried by phonons below 31 cm⁻¹, and nine tenths below 73, in a spectrum that reaches 121. Half is carried by free paths of over 3.6 nm, in modes that hold 3.9% of the heat capacity. Half is carried by phonons that are faster than 1.4 km/s, and half by those that live longer than 2.8 ps. These medians follow whichever modes still carry the heat, so more scattering can raise them.", "By frequency, in steps of 10 cm⁻¹ from zero, the shares of the heat are 6, 23, 20, 14, 9, 8, 10, 6 and 3%, with 3% above 90. By branch, counted from the lowest at each wavevector, the first 6 carry 21, 16, 12, 3, 3 and 3%, and the other 42 together 41%.", "These are the 8 modes with the largest shares of the heat on this mesh of 441 wavevectors, each with its number of equivalent wavevectors, its frequency, speed and lifetime, and their joint share: branch 3 at q = (1/7, 0, 0), ×2, 17 cm⁻¹, 2.5 km/s, 25 ps, 2.1%; branch 3 at q = (0, 0, 1/9), ×2, 13 cm⁻¹, 2.4 km/s, 34 ps, 2.0%; branch 1 at q = (0, 1/7, 1/9), ×4, 8 cm⁻¹, 1.4 km/s, 40 ps, 1.4%; branch 2 at q = (1/7, 0, −1/9), ×2, 7 cm⁻¹, 1.4 km/s, 54 ps, 1.3%; branch 3 at q = (0, 1/7, 0), ×2, 15 cm⁻¹, 2.7 km/s, 14 ps, 1.1%; branch 2 at q = (0, 1/7, 1/9), ×4, 12 cm⁻¹, 2.5 km/s, 9.1 ps, 1.1%; branch 3 at q = (1/7, 1/7, −1/9), ×4, 24 cm⁻¹, 2.8 km/s, 6.1 ps, 0.9%; branch 1 at q = (0, 1/7, 0), ×2, 6 cm⁻¹, 1.0 km/s, 76 ps, 0.9%. The modes nearest Γ also stand for the longer waves that the mesh misses, so their shares, and those of the lowest frequencies, depend on the mesh.", "It would be 10% higher without four-phonon scattering, the same with one isotope of each element, and 1% higher by relaxation times. Tunnelling between modes gives 38% of it, or 0.39 W/(m K), which is left out of the shares of the heat above. Our own correction for the longest sound waves, which phono3py's mesh samples poorly, gives 5% of the conductivity. In grains of 100 nm, whose walls scatter every phonon, it is 0.95 W/(m K), or 93% as much. That includes 0.39 W/(m K) of tunnelling, which was calculated again with the walls' scattering added to the modes' widths. Of the heat in those grains, tunnelling aside, half is carried below 34 cm⁻¹ and nine tenths below 74, and the lowest three branches carry 45%. With tunnelling, the conductivity within such a grain is 0.97 W/(m K) along a, 0.91 along b and 0.99 along c. Tunnelling isn't calculated again for the mean values without four-phonon scattering and with one isotope of each element, but is held at 0.39 W/(m K).", "By the fitted force constants, the lowest optical mode at Γ is 27 cm⁻¹, with 46% of its kinetic energy on In (25% on In1 and 21% on In2) and 45% on Hg; and the lowest mode of the waves that double the cell, at q = (1/2, 1/2, 0), is 13 cm⁻¹, with 52% of its kinetic energy on In (28% on In1 and 24% on In2) and 43% on Te (21% on Te1 and 20% on Te3). Under 40 cm⁻¹ the fit can be off by tens of cm⁻¹, and can hide a weak instability. A mode can be low because its atoms are heavy, so these shares needn't show which atom is held most loosely.", "At 300 K its phonons are strongly damped. Heat then also shifts their frequencies, which is left out, and can change the value by a third or more. This cell is nearly made up of copies of a smaller one, whose branches it folds together, so tunnelling's share isn't settled. In our test, on structures that a learned potential relaxed and with its forces, practically pure MgO, Si and AlN in cells of 16 to 64 atoms got 11 to 25% less conductivity than in their own cells, and up to 22% of it counted as tunnelling, against under 1%.", "A separate calculation of its harmonic spectrum, by frozen waves, found no imaginary mode at its own wavevectors."]}, "run_times": {"this_property": ["Drawing of randomly displaced supercells: 1 s on 4 vCPUs (Intel Xeon).", "r²SCAN+rVV10 single point, 20 runs: from 4 s (48 atoms, 30 k-points) to 6 s (80 atoms, 24 k-points) on one H100 GPU, summing to 96 s.", "r²SCAN+rVV10 single point, 66 runs: from 38 s (48 atoms, 30 k-points) to 5.7 min (80 atoms, 18 k-points) on 16 vCPUs, summing to 1.9 h.", "r²SCAN+rVV10 single point, 4 runs (48 atoms): from 1.8 min to 4.4 min (both of those: 3×3×3 k-mesh) on 4 vCPUs, summing to 13 min.", "phono3py and FourPhonon, phonon Boltzmann transport with three-phonon scattering and randomly sampled four-phonon processes, after a fit of force constants to given forces (16 atoms, 441 three-phonon q-points): 4.3 min on 16 vCPUs (Intel Xeon).", "Together these used 32 vCPU-hours and 96 s of an H100."]}}